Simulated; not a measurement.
{"formula": "BaCa2MgSi2O8", "space_group": "P-3", "property": "point defect", "of": {"defect": "interstitial H"}, "method": {"name": "HSE06 supercell at one k-point, with the atoms held where r²SCAN left them after a search in PBEsol, and corrected for its size", "program": "VASP 6.6.1, with our DFT code for the band gap and the permittivities, and pydefect 0.10.1 for the correction", "known_error": "Hydrogen's levels were 0.09 eV from measured ones on average in eight semiconductors, though in wide gaps it came out deep where a shallow state is also seen."}, "notes": ["Charges from +1 to −1 were calculated, in a supercell of 112 atoms whose images lie 10.9 Å apart. There, at one mean-value k-point, away from Γ, VASP relaxed eleven defect structures with PBEsol, and then, with r²SCAN, the best at each charge that the defect held. A relaxation stops, often at its first step in the second functional, once it is predicted to gain under 4 meV more in the first or 8 meV in the second, and that gain is counted. One that runs out of steps may have up to 50 meV left. The size correction (after Kumagai and Oba) uses a static permittivity of 10.2 to 13.8 by axis.", "Only its likeliest places were calculated, so a lower one may have been missed. Only the nearest neighbours are listed, so longer bonds may be left out.", "The remaining notes are on the crystal's structure and ground state.", "The gap in r²SCAN is typically 20 to 30% too narrow, by our tests."], "caution": "Some of these results are doubtful; see the notes after them.", "values": {"host_band_gap_eV": 6.93, "stable_charges": [1, -1], "transition_levels": [{"charges": "+1/-1", "above_valence_band_eV": 4.62, "below_conduction_band_eV": 2.31}]}, "structure": {"cell": {"a": 5.425, "c": 6.8}, "sites": [["Ba", "1a", 0, 0, 0], ["Ca", "2d", "1/3", "2/3", 0.3407], ["Mg", "1b", 0, 0, 0.5], ["Si", "2d", "1/3", "2/3", 0.7727], ["O", "2d", "1/3", "2/3", 0.0085], ["O", "6g", 0.1163, 0.3544, 0.6752]], "relaxed_in": "r²SCAN", "starting_structure": "a measured one from the Crystallography Open Database"}, "ground_state": {"method": "r²SCAN", "program": "our DFT code", "energy_above_hull_meV_per_atom": 0, "magnetic_order": "none"}, "notes_on_the_results": {"notes": ["VASP then ran HSE06 on three of the defect's structures and on the perfect cell, with the atoms held. Those are the states that were stable in r²SCAN or might become so, and the hybrid hasn't tested any other charge. The valence-band top is the perfect cell's highest level, moved by r²SCAN's step from its k-point to the true top, and the gap of 6.9 eV is HSE06's by our DFT code.", "As the Fermi level rises through the gap, the defect's charge goes from +1 to −1. (+1/−1) lies 4.62 eV above the valence-band top and 2.31 eV below the conduction-band bottom. It takes more than one electron at once (negative U), and there the charge 0 lies 1.37 eV higher.", "Counting from the valence-band top, the study from r²SCAN's energies, in the same gap, has (+1/−1) at 4.54 eV.", "At a charge of +1, it has 1 O at 1.09 Å. At a charge of −1, it has 1 Si at 1.59 Å, 1 Ca at 2.12 Å and 1 Ba at 2.44 Å.", "HSE06 often makes so wide a gap too narrow, by a few tenths of an eV or, in the widest, by over 2 eV, so levels may lie further from one edge or both than is given, and one just inside the true gap may be missed.", "The remaining notes are on the crystal's structure and ground state.", "Learned potentials relaxed some other structures of this formula and put them higher, and DFT didn't calculate them, so one may still be lower."]}, "run_times": {"this_property": ["Our DFT code, r²SCAN single point (14 atoms, 72 k-points): 8 s on 4 vCPUs (AMD EPYC).", "Our DFT code, HSE06 single point with band energies (14 atoms, 36 k-points, bands at 1 k-point): 34 s on 16 vCPUs (AMD EPYC).", "Our DFT code, r²SCAN single point with band energies (14 atoms, 135 k-points, bands at 4 k-points): 8 s on 4 vCPUs (AMD EPYC).", "Our DFT code, r²SCAN DFPT Γ-point phonons, permittivity and Born charges with their ground state (14 atoms, 72 k-points, further k-points of its own for the field's response): 18 s on 16 vCPUs (AMD EPYC).", "pydefect, finite-size charge corrections, 13 runs: 2 to 3 s each on 4 vCPUs, summing to 27 s.", "Its runs, timed or not, include those on the perfect crystal, and the semilocal search for the defect's structures."]}}